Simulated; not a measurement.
{"formula": "Mn3Al2Si3O12", "space_group": "Ia-3d", "property": "relaxed structure and ground state", "method": {"name": "vdW-DF3-opt2", "program": "VASP 6.6.1", "in_general": "The crystal is relaxed with density functional theory in VASP, a plane-wave PAW code, using vdW-DF3-opt2, a nonlocal van der Waals functional, with spin. DFT starts from a learned potential's guess (PET-MAD or PET-OMat) where that lies near the starting structure, and from the starting structure too where the guess goes far. A few collinear magnetic orders are tried wherever a moment survives, and the relaxation keeps the starting symmetry unless such an order lowers it. All this is at 0 K, for perfectly ordered crystals, without zero-point energy, spin–orbit coupling or a Hubbard U. VASP gives the energies, forces and stresses, and our own optimiser moves the atoms and the cell, with the stress corrected for the finite cutoff.", "caveats": ["This functional's exchange is a GGA's, which makes a magnetic insulator's gap far too narrow, or closes it. In our test rev-vdW-DF2 gave NiCl₂ 1.0 eV, where HSE06 gave 4.2."]}, "notes": ["This functional's exchange is a GGA's, which makes a magnetic insulator's gap far too narrow, or closes it. In our test rev-vdW-DF2 gave NiCl₂ 1.0 eV, where HSE06 gave 4.2."], "caution": "Some of these results are doubtful; see the notes after them.", "values": {"volume_Å3_per_atom": 9.87, "density_g_per_cm3": 4.16, "formation_energy_eV_per_atom": -2.584, "band_gap_eV": 2.37, "least_direct_gap_eV": 2.37, "magnetic_order": "antiferromagnetic", "net_spin_moment_μB_per_formula_unit": 0.0, "largest_atomic_spin_moment_μB": 4.23}, "structure": {"cell": {"a": 11.646}, "sites": [["Mn", "24c", 0.125, 0, 0.25], ["Al", "16a", 0, 0, 0], ["Si", "24d", 0.375, 0, 0.25], ["O", "96h", 0.0345, 0.0483, 0.6522]], "relaxed_in": "vdW-DF3-opt2", "starting_structure": "a measured one from the Crystallography Open Database", "before_relaxation": {"space_group": "Ia-3d", "cell": {"a": 11.615}, "sites": [["Mn", "24c", 0.125, 0, 0.25], ["Al", "16a", 0, 0, 0], ["Si", "24d", 0.375, 0, 0.25], ["O", "96h", 0.0348, 0.0479, 0.6523]]}}, "measured": ["Measured at 298 K: a = 11.615 Å (Rodehorst et al., American Mineralogist 87, 542, 2002; COD 9002692). The relaxed volume is 0.8% larger. In the measured cell, the relaxed fractional coordinates put every atom within 0.01 Å of its measured place."], "notes_on_the_results": {"notes": ["Relaxed Mn₃Al₂Si₃O₁₂: space group Ia-3d, 80 atoms in the primitive cell, 9.87 Å³ per atom, 4.16 g/cm³", "Neighbours: Mn has 8 O (4 at 2.25 and 4 at 2.40 Å). Al has 6 O at 1.90 Å [AlO₆ octahedron]. Si has 4 O at 1.65 Å [SiO₄ tetrahedron, angles 101 to 114°]. O has 1 Si at 1.65 Å, 1 Al at 1.90 Å (Si–O–Al 133°) and 2 Mn at 2.25 and 2.40 Å. The shortest Mn–Si distance is 2.91 Å, Mn–Al 3.26 Å, Al–Si 3.26 Å, Mn–Mn 3.57 Å and Si–Si 3.57 Å.", "Formation energy: −2.584 eV per atom, from antiferromagnetic fcc Mn (space group Fm-3m, not its usual form), fcc Al (space group Fm-3m), Si (space group Fd-3m) and O₂ molecules.", "Magnetism: antiferromagnetic, with no net moment. Spins are opposed in 2/3 of the Mn–Mn pairs at 3.57 Å. The moments within atomic spheres, whose radii are about 0.4 of each atom's shortest bond and so grow with it, are Mn ±4.23; O ±0.05 and 0.00 μB. A doubled cell would be over our limit of 80 atoms, so spins that are one cell apart were parallel in every start.", "This is the lowest state found from seven collinear starts. On the structure relaxed from parallel spins, rougher runs with fewer k-points give the states these energies in meV per Mn, by the share of Mn–Mn pairs that are opposed: this order (2/3 at 3.57 Å, 1/3 at 5.45 Å and 2/3 at 5.82 Å), −15.0; 2/3 at 3.57 Å, 1/3 at 5.45 Å and all at 5.82 Å, −14.9; half at 3.57 Å, half at 5.45 Å and none at 5.82 Å, −12.4; 2/3 at 3.57 Å, 2/3 at 5.45 Å and none at 5.82 Å, −12.3; parallel, 0. With the full k-points, and relaxed only where that promised a gain, this state lies 15.0 meV per Mn below parallel spins. Relaxing this order promised next to no gain, so its structure is the one to which the parallel start relaxed. The list leaves out further states, from −9.3 up.", "By our own fit to the orders' energies, the Mn–Mn pairs at 3.57 Å favour opposed spins, yet this order has 1/3 of them parallel. So a non-collinear order, which this search leaves out, is likely to be lower.", "Band gap (vdW-DF3-opt2): 2.37 eV, direct, at N."]}, "run_times": {"this_calculation": ["The learned potential PET-OMat, first guess at the structure, which DFT may not use (80 atoms): 19 s on 4 vCPUs (Intel Xeon).", "VASP, vdW-DF3-opt2 single point, 11 runs (80 atoms, spin-polarised): from 5.8 min (2×2×2 k-mesh, light settings) to 39 min (3×3×3 k-mesh) on 32 vCPUs, summing to 2.1 h.", "The learned potential PET-OMat, finite-difference Hessian to precondition DFT's relaxation (80 atoms): 13 s on 4 vCPUs (AMD EPYC).", "VASP, vdW-DF3-opt2 relaxation (80 atoms, 2×2×2 k-mesh, spin-polarised, 3 steps): 29 min on 32 vCPUs (AMD EPYC).", "VASP, vdW-DF3-opt2 single point with band energies (80 atoms, 3×3×3 k-mesh, bands at 41 k-points, spin-polarised): 98 min on 32 vCPUs (Intel Xeon).", "Together these used 134 vCPU-hours."]}}